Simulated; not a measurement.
{"formula": "Zr2NiAl2", "space_group": "C2/c", "property": "Bader charges", "method": {"name": "r²SCAN, with Bader's analysis of the density", "program": "our DFT code", "known_error": "In our tests on over 100 crystals, our DFT code's and VASP's mean charges of an element differed by 0.01 e in the median, and by about 0.3 e at most, in perchlorates, where our DFT code's match a calculation with all the electrons."}, "notes": ["A Bader charge is not an oxidation state: in a salt it's usually smaller, and in an alloy it also counts how the atoms share the space.", "Our own script averages the atoms' charges, and gives any maximum of the density on a bond between two like atoms of a non-metal or metalloid to those atoms.", "Electrons between the atoms, as in an electride, count as an atom's unless the density has a maximum there."], "structure": {"cell": {"a": 9.477, "b": 5.509, "c": 6.896, "beta": 103.84}, "sites": [["Zr", "8f", 0.1425, 0.1046, 0.144], ["Ni", "4e", 0, 0.6909, 0.25], ["Al", "8f", 0.1237, 0.3881, 0.4902]], "relaxed_in": "r²SCAN", "starting_structure": "a calculated one from the Alexandria database"}, "values": {"mean_charges_e": {"Zr": 1.21, "Ni": -2.41, "Al": 0.0}, "mean_basin_volumes_Å3": {"Zr": 16.5, "Ni": 23.1, "Al": 15.7}}, "ground_state": {"method": "r²SCAN", "program": "our DFT code", "energy_above_hull_meV_per_atom": 99, "magnetic_order": "none"}, "run_times": {"this_property": ["Our DFT code, r²SCAN single point with Bader charges (10 atoms, 567 k-points): 30 s on 16 vCPUs (Intel Xeon)."]}}